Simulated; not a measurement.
{"formula": "CdS", "space_group": "F-43m", "property": "point defect", "of": {"defect": "O on S's site"}, "method": {"name": "r²SCAN supercell at one k-point, searched from several starting structures in PBEsol, corrected for its size, and set against HSE06's band edges, with the energies of the states that are stable or nearly so from a larger supercell of 128 atoms", "program": "VASP 6.6.1, with our DFT code for the band edges and the permittivity, and pydefect 0.10.1 for the correction", "known_error": "This sort of defect wasn't checked systematically, but donors' levels deeper than 0.1 eV were 0.4 eV from measured ones on average, and anion vacancies' 0.6 eV; formation energies were 0.5 eV off for Schottky and Frenkel pairs, nearly all in halides, and a like calculation of neutral oxygen vacancies was 0.8 eV off; those tests had no larger supercell."}, "notes": ["O₂ is taken as no richer than at 1000 K and 1 bar, and all else is at 0 K.", "The remaining notes are on the crystal's structure and ground state.", "The gap in r²SCAN is typically 20 to 30% too narrow, by our tests."], "caution": "Some of these results are doubtful; see the notes after them.", "values": {"host_band_gap_eV": 2.11, "stable_charges": [0], "transition_levels": [], "formation_energy_with_fermi_level_at_valence_band_top_eV": {"+2": 1.08, "0": 0.5, "-1": 3.38}, "formation_energy_with_fermi_level_in_mid_gap_eV": 0.5, "growth_for_these_energies": {"favours_the_defect": "most", "chemical_potentials_from_elements_at_0_K_eV": {"O": -2.51, "S": -1.61}, "in_equilibrium_with": ["solid CdO from the Materials Project"]}}, "structure": {"cell": {"a": 5.878}, "sites": [["Cd", "4a", 0, 0, 0], ["S", "4c", 0.25, 0.25, 0.25]], "relaxed_in": "r²SCAN", "starting_structure": "a measured one from the Crystallography Open Database"}, "ground_state": {"method": "r²SCAN", "program": "our DFT code", "energy_above_hull_meV_per_atom": 0, "magnetic_order": "none"}, "notes_on_the_results": {"notes": ["Charges from +2 to −2 were calculated, in a supercell of 54 atoms whose images lie 12.5 Å apart. There, at one mean-value k-point, away from Γ, VASP relaxed 15 defect structures with PBEsol, and then, with r²SCAN, the best at each charge that the defect held. A relaxation stops, often at its first step in the second functional, once it is predicted to gain under 4 meV more in the first or 8 meV in the second, and that gain is counted. One that runs out of steps may have up to 50 meV left. The size correction (after Kumagai and Oba) uses a static permittivity of 9.1.", "Aligned by the mean electrostatic potential, HSE06's valence-band top lies 0.38 eV below r²SCAN's, and its conduction-band bottom 0.19 eV above r²SCAN's, whose gap is 1.54 eV with the supercell's settings. Unless it is said below, a deep level stays put while those edges move, so its depth changes by that edge's shift.", "With r²SCAN, VASP also relaxed the states that are stable or nearly so in a larger supercell, of 128 atoms whose images lie 16.6 Å apart, and corrected them likewise. That changed their energies by −0.07 eV at 0. The results include those changes, while the structures and any other state's energy are the first cell's. Counting from the valence-band top, the first cell alone gave no level in the gap.", "The defect is neutral at every Fermi level, with no level in the gap. No positive state was found to be stable in the gap (though the crossing (+2/0) lies only 0.29 eV inside the valence band).", "At a charge of 0, it has 4 Cd at 2.28 Å, where S had 4 Cd at 2.55 Å.", "At a charge of +2 it or the atoms near it can rearrange, but the best such structure that was found misses being stable by 0.58 eV where it comes nearest: it has 1 S at 1.66 Å and 2 Cd at 2.37 Å, where S had 4 Cd at 2.55 Å, and lies 1.4 Å off the site, and one S atom has moved 1.5 Å towards the defect's site.", "With the Fermi level at the valence-band top, the formation energy is 2.76 eV at a charge of +1 and 6.51 eV at −2. By these runs those charges are never stable, and in a larger cell the defect may not keep them.", "At a charge of −1, where it isn't stable, the last carriers may be the band's own, which only so small a cell holds near the defect. An electron that might trap itself beside it wasn't sought. Only the nearest neighbours are listed, so longer bonds may be left out.", "Another form of this crystal is 3 meV per atom lower, so this one may be unstable to a distortion that this supercell can't hold."]}, "run_times": {"this_property": ["Our DFT code, r²SCAN single point (2 atoms, 6×6×6 k-mesh): 3 s on 4 vCPUs (AMD EPYC).", "Our DFT code, HSE06 single point (2 atoms, 6×6×6 k-mesh): 4 s on 16 vCPUs (AMD EPYC).", "Our DFT code, r²SCAN single point with band energies (2 atoms, 7×7×7 k-mesh, bands at 4 k-points): 4 s on 4 vCPUs (AMD EPYC).", "Our DFT code, r²SCAN DFPT Γ-point phonons, permittivity and Born charges with their ground state (2 atoms, 7×7×7 k-mesh, 9×9×9 k-mesh for the density and further k-points of its own for the field's response): 11 s on 4 vCPUs (AMD EPYC).", "pydefect, finite-size charge corrections, 17 runs: 2 to 3 s each on 4 vCPUs (AMD EPYC), summing to 36 s.", "Its runs, timed or not, include those on the perfect crystal, and any on an element, but not those behind its hull of competing phases."]}}